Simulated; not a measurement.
{"formula": "Sr3Zr2O7", "space_group": "I4/mmm", "property": "Seebeck coefficient against doping and temperature", "of": {"carriers": "electrons"}, "method": {"name": "Boltzmann equation at a constant relaxation time, on HSE06's bands with spin–orbit coupling, as our own script fitted them to its levels and r²SCAN's", "program": "The DFT code and BoltzTraP2 26.3.1", "known_error": "In our only tests with gaps over 1 eV in r²SCAN, on three oxides and TiCoSb, whose gaps reach 2.2 eV, it fell short of all 14 measured coefficients, typically by a third. Our checks add no k-points between the lines that a note describes, so a value can occasionally be off by several times what they show, above all where many bands cross near an edge, as in a supercell."}, "notes": ["Each mass is that of one parabolic band with as many electrons and the same conductivity or Seebeck coefficient.", "While one sign of carrier conducts, the coefficient depends on how the relaxation time changes with energy, and not on its length. The second set of values has scattering in proportion to the density of states, which in doped crystals missed measurements by more, nearly always falling short, and sometimes had the wrong sign.", "Doping only moves the Fermi level in the static crystal's bands, which is crude at 10²¹ per cm³. Phonon drag and polarons are left out, and whether the crystal can be so doped or so heated isn't calculated.", "The remaining notes are on the crystal's structure and ground state.", "The gap in r²SCAN is typically 20 to 30% too narrow, by our tests."], "caution": "Some of these results are doubtful; see the notes after them.", "structure": {"cell": {"a": 4.138, "c": 20.958}, "sites": [["Sr", "2a", 0, 0, 0], ["Sr", "4e", 0, 0, 0.1863], ["Zr", "4e", 0, 0, 0.3999], ["O", "2b", 0, 0, 0.5], ["O", "4e", 0, 0, 0.3007], ["O", "8g", 0, 0.5, 0.0982]], "relaxed_in": "r²SCAN", "starting_structure": "a calculated one from the Materials Project"}, "values": {"net_doping_per_cm3": [1e+18, 1e+19, 1e+20, 1e+21], "seebeck_coefficient_microvolt_per_K": {"300 K": [-479, -282, -95, -20], "600 K": [-551, -353, -164, -42], "900 K": [-602, -404, -212, -67]}, "seebeck_coefficient_with_scattering_by_density_of_states_microvolt_per_K": {"300 K": [-466, -270, -85, -13], "600 K": [-526, -328, -131, -17], "900 K": [-563, -365, -169, -24]}, "seebeck_coefficient_by_axis_microvolt_per_K": {"a": {"300 K": [-480, -282, -95, -20], "600 K": [-551, -353, -164, -41], "900 K": [-601, -403, -212, -63]}, "c": {"300 K": [null, null, null, null], "600 K": [null, null, null, null], "900 K": [null, null, null, -324]}}, "conductivity_over_relaxation_time_1e18_per_ohm_m_s": {"300 K": [0.052, 0.52, 5.1, 46], "600 K": [0.051, 0.51, 5.0, 45], "900 K": [0.05, 0.5, 4.9, 43]}, "conductivity_over_relaxation_time_by_axis_1e18_per_ohm_m_s": {"a": {"300 K": [0.078, 0.78, 7.7, 69], "600 K": [0.076, 0.76, 7.5, 67], "900 K": [0.074, 0.74, 7.3, 64]}, "c": {"300 K": [null, null, null, null], "600 K": [null, null, null, null], "900 K": [null, null, null, 1.9]}}, "fermi_level_above_the_conduction_band_bottom_eV": {"300 K": [-0.08, -0.02, 0.08, 0.43], "600 K": [-0.21, -0.09, 0.06, 0.42], "900 K": [-0.36, -0.18, 0.02, 0.41]}, "conductivity_mass_in_electron_masses": {"300 K": [0.54, 0.54, 0.55, 0.61], "600 K": [0.55, 0.55, 0.56, 0.63], "900 K": [0.57, 0.57, 0.58, 0.65]}, "seebeck_mass_in_electron_masses": {"300 K": [0.9, 0.88, 0.73, 0.67], "600 K": [0.78, 0.78, 0.75, 0.71], "900 K": [0.77, 0.77, 0.77, 0.77]}, "highest_power_factor_over_relaxation_time_1e10_W_per_m_K2_s": {"300 K": 5.7, "600 K": 14, "900 K": 26}, "doping_at_that_power_factor_per_cm3": {"300 K": 4e+19, "600 K": 3e+20, "900 K": 3e+20}, "seebeck_coefficient_at_that_power_factor_microvolt_per_K": {"300 K": -166, "600 K": -92, "900 K": -129}, "with_a_coefficient_of_at_least_100_microvolt_per_K": {"highest_power_factor_over_relaxation_time_1e10_W_per_m_K2_s": {"600 K": 14}, "doping_at_that_power_factor_per_cm3": {"600 K": 3e+20}, "seebeck_coefficient_at_that_power_factor_microvolt_per_K": {"600 K": -101}}, "gap_of_these_bands_eV": 4.75}, "ground_state": {"method": "r²SCAN", "program": "dft", "energy_above_hull_meV_per_atom": 37, "magnetic_order": "none"}, "notes_on_the_results": {"notes": ["The bands are r²SCAN's, corrected by a fit to HSE06's own levels at 40 k-points. Near the edges the fit misses a point that is left out of it by about 4 meV, on average.", "The bands have a gap of 4.75 eV, against a gap of 3.79 eV in r²SCAN with spin–orbit coupling.", "Within 0.3 eV of their bottom, the conduction bands have minima at Γ (one valley) and at the zone-boundary point k = (0, 0, 1) (one valley, 0.19 eV higher). Here k is in the reciprocal axes of the conventional cell. Valleys with a barrier of under 15 meV between them count as one. Where two bands cross, the interpolation can make the crossing look like a valley.", "The sums count the calculated bands' states within 1.2 eV of the band edges, with BoltzTraP2's limit on the Fermi function's argument (fd._FD_XMAX) set to 60. For the second set, our script finds the mean squared velocity at each energy in bins of 0.005 meV, on up to eight randomly shifted k-meshes.", "BoltzTraP2 interpolated the bands from 293 k-points that symmetry leaves distinct, and misses further points near the edges by about 1 meV. The crystal's lattice planes lie up to 10.5 Å apart, so each k-point near a band edge was put on a line of 12 across the zone, at right angles to those planes. As a check, the sums were repeated with lines of half as many, and with a Fourier series that is smoother from one line to the next, each time with other random shifts. That changes the given tables of Seebeck coefficients and conductivities by 4% or less, with a coefficient's size taken as at least 86 μV/K and at most 500. The values along an axis are null wherever it conducts under 2% as well as the best, since the fit's errors of a few meV can exceed the bands' own dispersion along it.", "The values without an axis are for grains of all orientations side by side. It can conduct under 5% as well along c as it does at best, so the coefficient there is of little use.", "The highest power factor is sought among the dopings of 10¹⁷ to 10²¹ per cm³ that give the coefficient the carriers' own sign, and leave the Fermi level within 0.5 eV of the gap. At 600 K its coefficient is under 100 μV/K in size, so the carriers' own conduction of heat would leave a poor thermoelectric.", "The remaining notes are on the crystal's structure and ground state.", "Another structure of this formula, one built by analogy in space group Ccce, lies 21 meV per atom below the crystal."]}, "run_times": {"this_property": ["r²SCAN+SOC single point with band energies, 4 runs (12 atoms, 64 k-points): from 8 s (bands at 8 k-points) to 25 s (bands at 91 k-points) on 16 vCPUs (AMD EPYC), summing to 63 s.", "r²SCAN+SOC single point with band energies (12 atoms, 64 k-points, bands at 6 k-points): 14 s on 4 vCPUs (AMD EPYC).", "Gaussian-process model of a hybrid's correction to the bands, 3 runs: 2 s each on 4 vCPUs (AMD EPYC), summing to 6 s.", "HSE06+SOC single point with band energies, 2 runs (12 atoms, 25 k-points, light settings): 52 s (bands at 15 k-points) and 56 s (bands at 19 k-points) on 16 vCPUs (AMD EPYC).", "r²SCAN+SOC single point with band energies, 2 runs (12 atoms, 64 k-points): 70 s (bands at 76 k-points) and 78 s (bands at 75 k-points) on 16 vCPUs (Intel Xeon).", "BoltzTraP2, band interpolation and Boltzmann transport, 3 runs (12 atoms, 14 bands): from 26 s (206 irreducible k-points) to 30 s (293 irreducible k-points) on 4 vCPUs (AMD EPYC), summing to 86 s.", "BoltzTraP2, band interpolation and search for valleys (12 atoms, 14 bands, 148 irreducible k-points): 4 s on 4 vCPUs (AMD EPYC).", "Together these used 92 vCPU-minutes."]}}